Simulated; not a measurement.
{"formula": "Y7Ag3", "space_group": "P6_3mc", "property": "electric field gradients and quadrupole couplings", "method": {"name": "r²SCAN", "program": "dft", "known_error": "In our tests on 74 crystals, none a known magnet or with a U, 83 quadrupole couplings lay typically 10% from the measured ones, but small ones can be far off, and in four salts with nearly degenerate d orbitals Fe's Mössbauer splittings were mostly 1.6 to 3 times too large."}, "notes": ["The gradients are for atoms at rest. Vzz is the tensor's principal value of largest size. A site's number counts its element's sites in the structure's order.", "The gradients are those of the magnetic state, whose order, uneven filling of the orbitals or slight distortion can give a site a gradient or an asymmetry that the structure's symmetry forbids. Where it makes a site's atoms differ, the largest is given.", "The remaining notes are on the crystal's structure and ground state.", "r²SCAN can give a metal moments that are too large, or that the real one lacks, and can choose the wrong order."], "caution": "Some of these results are doubtful; see the notes after them.", "structure": {"cell": {"a": 10.147, "c": 6.456}, "sites": [["Y", "2b", "1/3", "2/3", 0], ["Y", "6c", 0.1264, 0.8736, 0.1673], ["Y", "6c", 0.4616, 0.5384, 0.4672], ["Ag", "6c", 0.1921, 0.8079, 0.7383]], "relaxed_in": "r²SCAN", "starting_structure": "a calculated one from the Alexandria database"}, "values": {"sites": {"Y1": {"Vzz_1e21_V_per_m2": -0.72, "asymmetry": 0.0}, "Y2": {"Vzz_1e21_V_per_m2": -4.93, "asymmetry": 0.8}, "Y3": {"Vzz_1e21_V_per_m2": 3.9, "asymmetry": 0.97}, "Ag": {"Vzz_1e21_V_per_m2": 14.0, "asymmetry": 0.26, "Vzz_axis": "at 48° to its shortest bond (to Y)"}}}, "ground_state": {"method": "r²SCAN", "program": "dft", "energy_above_hull_meV_per_atom": 44, "magnetic_order": "ferromagnetic"}, "notes_on_the_results": {"notes": ["By Löwdin's projections, Ag's d orbitals hold 9.70 electrons, and dxy + dx²−y² − (dxz + dyz)/2 − dz² is 0.00, with z along the axis of Vzz. These counts move charge from anions to cations, so they compare only between sites with like neighbours, and to about 0.03 electron. A positive imbalance makes Vzz more positive, but uneven p orbitals, which aren't counted, often outweigh it.", "At Y1, Y2 and Y3, a coarser mesh of k-points may change the gradient by up to a quarter, or by 0.04 × 10²¹ V/m² where it is small.", "Where the asymmetry is near 1, Vzz's sign and axis say little."]}, "run_times": {"this_property": ["r²SCAN single point with electric field gradients, 2 runs (20 atoms, spin-polarised): 12 min (490 k-points) and 14 min (200 k-points) on 16 vCPUs (Intel Xeon).", "r²SCAN single point (20 atoms, 200 k-points, spin-polarised): 9.8 min on 16 vCPUs (Intel Xeon).", "Together these used 9.5 vCPU-hours."]}}